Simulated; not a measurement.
{"formula": "OsO2F3", "space_group": "P2_1/c", "property": "Mössbauer parameters", "of": {"nucleus": "189Os"}, "method": {"name": "r²SCAN+rVV10", "program": "dft", "known_error": "These runs use's own PAW data, which differ from the ground state's."}, "notes": ["The parameters are for atoms at rest. Velocities are for the γ ray of 36.2 keV. The coupling is eQVzz, for the ground level's tabulated quadrupole moment Q of +860 mb (Stone, IAEA, INDC(NDS)-0833, 2021). A site's number counts its element's sites in the structure's order.", "The isomer shift is against a source of ¹⁸⁹Ir, from the density at the nucleus by a straight line that is fitted to the measured shifts of 5 sites. So few sites, none of them in an alloy, make the known error itself unsure, and three of them are complex ions, which we calculated in salts of our own choice. We haven't compared this nucleus's calculated couplings with measured ones.", "Spin–orbit coupling is left out, which can move the gradients at and beside Os. In our tests it moved some heavy elements' by next to nothing, and Bi's in Bi₂Se₃ by over half."], "caution": "The crystal's structure or ground state is in some doubt; see the notes after the results.", "structure": {"cell": {"a": 5.327, "b": 9.781, "c": 12.087, "beta": 99.85}, "sites": [["Os", "4e", 0.0305, 0.2447, 0.4956], ["Os", "4e", 0.3527, 0.5089, 0.2246], ["O", "4e", 0.2751, 0.1632, 0.4595], ["O", "4e", 0.4017, 0.0743, 0.848], ["O", "4e", 0.491, 0.6618, 0.2541], ["O", "4e", 0.4467, 0.5687, 0.8493], ["F", "4e", 0.0193, 0.565, 0.2325], ["F", "4e", 0.0925, 0.6634, 0.638], ["F", "4e", 0.1107, 0.1587, 0.6504], ["F", "4e", 0.1885, 0.0942, 0.0528], ["F", "4e", 0.1982, 0.5851, 0.0576], ["F", "4e", 0.2597, 0.7023, 0.449]], "relaxed_in": "r²SCAN+rVV10", "starting_structure": "a calculated one from the Materials Project"}, "values": {"sites": {"Os1": {"isomer_shift_mm_per_s": -0.54, "quadrupole_coupling_mm_per_s": 8.67, "Vzz_1e21_V_per_m2": 12.2, "asymmetry": 0.68, "Vzz_axis": "at 17° to its shortest bond (to O)"}, "Os2": {"isomer_shift_mm_per_s": -2.91, "quadrupole_coupling_mm_per_s": -27.38, "Vzz_1e21_V_per_m2": -38.4, "asymmetry": 0.41, "Vzz_axis": "towards a neighbouring O"}}, "mean_isomer_shift_mm_per_s": -1.73}, "ground_state": {"method": "r²SCAN+rVV10", "program": "dft", "energy_above_hull_meV_per_atom": 22, "magnetic_order": "none"}, "notes_on_the_results": {"notes": ["By Löwdin's projections in the DFT code, Os1's d orbitals hold 5.43 electrons, and dxy + dx²−y² − (dxz + dyz)/2 − dz² is +0.77, with z along the axis of Vzz; Os2's d orbitals hold 5.32 electrons, and dxy + dx²−y² − (dxz + dyz)/2 − dz² is +0.02, with z along the axis of Vzz. These counts move charge from anions to cations, so they compare only between sites with like neighbours, and to about 0.03 electron. A positive imbalance makes Vzz more positive, but uneven p orbitals, which aren't counted, often outweigh it.", "The remaining notes are on the crystal's structure and ground state.", "In our tests on crystals of molecules, so narrow a gap in r²SCAN+rVV10 was typically 25 to 40% narrower than HSE06's."]}, "run_times": {"this_property": ["r²SCAN+rVV10 single point with electric field gradients (48 atoms, 72 k-points): 52 s on 4 vCPUs (Intel Xeon).", "r²SCAN+rVV10 single point (48 atoms, 72 k-points): 34 s on 16 vCPUs (AMD EPYC).", "Together these used 13 vCPU-minutes."]}}